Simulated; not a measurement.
{"formula": "Ca2Ag2Au15", "space_group": "R-3m", "property": "orbital make-up of the electronic states", "method": {"name": "r²SCAN, with Löwdin's projections of the states", "program": "our DFT code", "known_error": "In our tests on 61 crystals, our DFT code and VASP agreed within 0.05 eV on a centre and 1 point on a share nine times in ten, but another choice of orbitals often changes a share by 10 to 60% of itself, and typically moves a centre by 0.1 eV, or by 0.3 for an early metal's d and 0.7 for a metal's p."}, "notes": ["Our DFT code projects the states on free atoms' orbitals, made orthogonal by Löwdin's method, and our own script averages over energy, so counts and shares are approximate.", "A shell's centre is the mean energy of the middle 80% of its filled states, over all its element's atoms, and its marks are the means around their 10% and 90% points. Its count includes its share of the bonds, so a formally empty shell has one too.", "Energies are from the Fermi level, and states are counted down to −12 eV. A shell may have gaps between its marks, so its centre is a mean and needn't be a level. Weight in a distant band can pull a mark far out, and the centre too.", "Densities of states are of both spins, and are converged to about 5%, except beside narrow peaks and in dips. Those at the Fermi level are averaged over about 0.1 eV, so beside a steep edge they take in its tail.", "The empty d shell of Ca is projected on for the shares, and not for the counts.", "The d shell of Ca is wide enough to take in part of the neighbours' states, so its weight at the Fermi level can be too high.", "These states are calculated without spin–orbit coupling, which would split Au 5d."], "caution": "Some of these results are doubtful; see the notes after them.", "values": {"filled_shells": {"Ag 4d": {"electrons_per_atom": 9.9, "centre_eV": -4.51, "lower_mark_eV": -5.9, "upper_mark_eV": -3.2}, "Au 5d": {"electrons_per_atom": 9.8, "centre_eV": -4.48, "lower_mark_eV": -6.4, "upper_mark_eV": -2.6}}, "states_at_the_fermi_level_per_eV_per_atom": 0.24, "mean_states_per_eV_per_atom_in_ranges_from_the_fermi_level": {"−1.5 to 0 eV": 0.25, "−0.3 to 0 eV": 0.26, "0 to 0.3 eV": 0.29, "0 to 1.5 eV": 0.35}, "shares_at_the_fermi_level_percent": {"Au 5d": 23, "Ca 3d": 9, "Ag 4d": 1, "the rest": 67}, "states_at_the_fermi_level_per_eV_per_atom_of_its_element": {"Ca 3d": 0.2, "Ag 4d": 0.022, "Au 5d": 0.07}}, "structure": {"cell": {"a": 9.545, "c": 14.143}, "sites": [["Ca", "6c", 0, 0, 0.3445], ["Ag", "6c", 0, 0, 0.0979], ["Au", "9d", 0.5, 0, 0.5], ["Au", "18f", 0.3079, 0, 0], ["Au", "18h", 0.1643, 0.8357, 0.4859]], "relaxed_in": "r²SCAN", "starting_structure": "a calculated one from the Alexandria database"}, "ground_state": {"method": "r²SCAN", "program": "our DFT code", "energy_above_hull_meV_per_atom": 27, "magnetic_order": "none"}, "notes_on_the_results": {"notes": ["Within 1.5 eV of the Fermi level the density of states, per eV and atom and averaged over about 0.1 eV, is highest (0.46) at +1.15 eV. Within 1.5 eV of the Fermi level it is lowest (0.23) at −0.90 eV.", "The rest of the states lies in shells that aren't named, such as most elements' outer s, or in no orbital, as between the atoms. At the Fermi level it is so large that the named shells are a poor description. Most metals' empty p shells aren't projected on, so their neighbours' counts and shares take in part of that weight."]}, "run_times": {"this_property": ["Our DFT code, r²SCAN single point with density of states, 2 runs (19 atoms, 5×5×5 k-mesh, 9×9×9 k-mesh for the density of states): 54 to 63 s each on 16 vCPUs (Intel Xeon).", "Of these, the runs added for the analysis of the shells (methods run: r²SCAN) used 17 vCPU-minutes.", "Of these, the runs added for the analysis of the Fermi level (methods run: r²SCAN) used 14 vCPU-minutes.", "A calculation may also rest on runs that weren't added for it."]}}